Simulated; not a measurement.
{"formula": "YNiAuSi2", "space_group": "I-4m2", "property": "plasma frequency and Fermi velocity", "method": {"name": "r²SCAN", "program": "The DFT code and BoltzTraP2 26.3.1", "known_error": "In our tests on 28 metals, its plasma frequencies missed the measured ones by 13% in the median and were mostly too high, most of all in the magnets Fe and FeSn, at 1.7 and 2.6 times the measured."}, "notes": ["BoltzTraP2 interpolated the bands from 264 irreducible k-points. The sums over the Fermi surface are at 300 K, without spin–orbit coupling. The plasma frequency is Drude's, unscreened. All electrons are taken to have one mean free path λ, which isn't calculated. Correlations that make electrons heavier are left out."], "values": {"plasma_frequency_eV": 5.11, "rms_fermi_velocity_1e5_m_per_s": 6.85, "resistivity_times_mean_free_path_1e-16_ohm_m2": 13.3, "lowest_plasma_frequency_eV": 4.59, "highest_plasma_frequency_eV": 6.02, "resistivity_times_mean_free_path_along_best_axis_1e-16_ohm_m2": 9.99, "resistivity_times_mean_free_path_along_worst_axis_1e-16_ohm_m2": 15.9}, "structure": {"cell": {"a": 4.064, "c": 9.997}, "sites": [["Y", "2a", 0, 0, 0], ["Ni", "2c", 0, 0.5, 0.25], ["Au", "2d", 0, 0.5, 0.75], ["Si", "4e", 0, 0, 0.3837]], "relaxed_in": "r²SCAN", "starting_structure": "a calculated one from the Open Quantum Materials Database"}, "ground_state": {"method": "r²SCAN", "program": "dft", "energy_above_hull_meV_per_atom": 49, "magnetic_order": "none"}, "notes_on_the_results": {"notes": ["The plasma frequency is 4.59 eV in the ab plane and 6.02 along c, with a root mean square of 5.11. On their own k-mesh, these sums have 0.35 states per eV and atom at the Fermi level.", "The resistivity times λ is 15.9 × 10⁻¹⁶ Ω m² in the ab plane and 9.99 along c, with a harmonic mean of 13.3."]}, "run_times": {"this_property": ["r²SCAN single point with band energies, 3 runs (5 atoms, 512 k-points): from 13 s (bands at 89 k-points) to 27 s (bands at 320 k-points) on 4 vCPUs (AMD EPYC), summing to 63 s.", "BoltzTraP2, band interpolation and Boltzmann transport, 2 runs (5 atoms, 3 bands): 7 s (89 irreducible k-points) and 7 s (264 irreducible k-points) on 4 vCPUs (Intel Xeon).", "Together these used 5.1 vCPU-minutes."]}}